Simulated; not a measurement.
{"formula": "NbCoRuGa", "space_group": "F-43m", "property": "magnetocrystalline anisotropy and orbital moments", "method": {"name": "r²SCAN with spin–orbit coupling, in the projected form, by second variation, summed by tetrahedra", "program": "dft", "known_error": "On 20 ferromagnetic metals in our tests, given their measured structures and orders, it had the measured easy direction for 16 and the anisotropy constant within a factor of two for 10, but another order can reverse its sign. r²SCAN has no unique form for spins that can tilt. On 60 random magnets with small cells, in the DFT code but with smearing, older PAW data and coarser k-meshes, the spin–orbit part in its multicollinear form, which we trust less, differed from the projected form's by a median of 21%, and had the other sign for 6. In the projected form, second variation came within 10% of self-consistent runs for 56 of the 58 of those that had both."}, "notes": ["The anisotropy is for 0 K, and includes the dipolar energy. We haven't tested the orbital moments against measurements.", "The remaining notes are on the crystal's structure and ground state.", "r²SCAN puts the magnetic metals Cr, Fe and Co too low in energy beside many of their compounds, so one that has been made can seem unstable, most of all where that element is among its competing phases.", "r²SCAN can give a metal moments that are too large, or that the real one lacks, and can choose the wrong order."], "values": {"anisotropy_constant_MJ_per_m3": -0.35, "anisotropy_energy_meV_per_magnetic_atom": -0.12, "easy_plane_at_right_angles_to": "c", "direction_is_clear_of_the_k_point_error": true, "orbital_moments_μB": {"spins along c": {"Co": 0.051, "Ru": 0.007}, "spins along a": {"Co": 0.047, "Ru": 0.006}}}, "structure": {"cell": {"a": 6.075}, "sites": [["Nb", "4a", 0, 0, 0], ["Co", "4c", 0.25, 0.25, 0.25], ["Ru", "4d", 0.75, 0.75, 0.75], ["Ga", "4b", 0.5, 0.5, 0.5]], "relaxed_in": "r²SCAN", "starting_structure": "a calculated one from the Open Quantum Materials Database"}, "ground_state": {"method": "r²SCAN", "program": "dft", "energy_above_hull_meV_per_atom": 67, "magnetic_order": "antiferromagnetic"}, "notes_on_the_results": {"notes": ["In the calculated order, spins are opposed in 2/3 of the Co–Co pairs at 4.30 Å and in none at 6.08 Å. The real crystal's pattern can be another.", "Spin–orbit coupling is added to the collinear state by second variation. In r²SCAN the spin moments within atomic spheres are Co ±1.47, Ru ±0.16 μB.", "The spins lie in the plane at right angles to c. Along c they cost 0.122 meV per magnetic atom more, so K = −0.348 MJ/m³, to within about 0.022 from the k-points and how they are summed. The order has less symmetry than the crystal, and this is for the domain whose spins are reversed by the shortest step along [011] and kept by that along [110].", "In meV per magnetic atom, the energy along a less that along c is made of −0.113 from spin–orbit coupling in second variation with smearing, +0.001 from removing the smearing and −0.009 from the dipolar fields between the atoms (without a sample's shape). Half the change in each element's spin–orbit energy is Nb −0.057, Co −0.047, Ru −0.016, Ga +0.013. That splits what two elements cause together equally between them, and would add up to the first part if second order were exact.", "Orbital moments are means over a site's atoms, projected on orthogonalised (Löwdin) atomic orbitals, in second variation, and positive where parallel to the atom's spin.", "The dipolar part is summed over the spin density of the run without spin–orbit coupling. It leaves out each atom's field on itself, taking an atom to be all the points that lie nearest to it.", "In its projected form, r²SCAN sees the spin density only along the direction that is being tested, so a tilt of the spins away from that direction has no exchange field.", "The finest k-mesh has 3,456 points. The directions' energies are summed on it by tetrahedra, which have no smearing but converge more slowly with the k-mesh. The density, the spin and orbital moments and the elements' shares have a Gaussian smearing of 0.1 eV. The PAW data and the cutoff, of 561 eV, are the defaults of the DFT code."]}, "run_times": {"this_property": ["r²SCAN single point (8 atoms, 432 k-points, spin-polarised): 62 s on 4 vCPUs (Intel Xeon).", "NumPy and SciPy, dipolar sum over the spin density: 5 s on 4 vCPUs (Intel Xeon).", "r²SCAN single point with force-theorem magnetic anisotropy, continued from the converged state (8 atoms, 432 k-points, 3,456-point k-mesh for the non-self-consistent bands, spin-polarised): 4.9 min on 4 vCPUs (Intel Xeon).", "Together these used 24 vCPU-minutes."]}}